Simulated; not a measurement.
{"material": "amorphous SiO₂/largely crystalline HfO₂ with an oxide layer of 75% Ba and 25% Ti", "family": "dipole layers between amorphous silica and largely crystalline hafnia", "design": {"dopant": "Ba", "codopant": "Ti", "share": 25}, "added_cations_1e14_per_cm2": {"Ba": 5.44, "Ti": 1.81}, "method": "Learned potentials made this structure. NEP89 quenched the two films, and PET-MAD relaxed them, and then, with every mass set to 25 u, melted the middle of the stack at 5000 K, held it at 3200 K for 4.5 ps, cooled it to 1400 K in 9 ps and then to 100 K, and relaxed it. r²SCAN at 500 eV (PAW, Γ point, dipole correction) then relaxed it for up to 12 steps, towards 0.12 eV/Å. Atoms tagged 0 stayed where the potentials put them, and those tagged 2 moved as one body. The undoped stacks' and crystalline oxides' values were calculated beforehand in the DFT code, with the same PAW files. A threshold shift is the vacuum step of a blank, which is the same stack with a layer of HfO₂, less this stack's.", "check_against_measurements": "This method missed its check: for six elements, differences between mean shifts were 0.32 V off, where 0.25 was allowed and predicting no change gives 0.44. That supports a large change's direction, and not its size. The other quantities are unchecked. No measured shift was compared for Ba. Measured with Ti alone, in other stacks: about +0.25 V for 1 nm of its oxide (Maeng et al., Applied Physics Letters 96, 082905, 2010).", "limits": "There is no silicon channel, gate metal or fixed charge, and the layer was put at the interface by hand. The potentials have no explicit long-range electrostatics. PET-MAD's energies favour large dipoles more than r²SCAN's do, so it probably exaggerates differences between layers. The slab's free faces can set its gap. The melt's height is fixed by an assumed volume for each oxide, which the added thickness mostly repeats.", "note": "This is one small glass. Its step scatters from glass to glass by 0.6 to 1.2 V, depending on the layer, so only the mean of many is a prediction. A state's shares are as the DFT code divides it among the atoms, and another division would give other shares.", "zero_of_the_shifts": "The blank only adds HfO₂ to HfO₂, which should shift nothing, yet its vacuum step lies 0.26 ± 0.05 V from that of the stack with no layer, for an unknown cause. So the zero of these shifts is unsure by about that much, and those from the blank were mostly more negative than the measured ones.", "threshold_shift_of_all_cells_V": {"mean": -1.033, "standard_error": 0.081, "cells": 127, "mean_from_the_stack_with_no_layer": -0.768}, "r2SCAN": {"vacuum_step_hafnia_less_silica_eV": -0.482, "slab_gap_eV": 3.17, "highest_filled_state_shares": {"O": 0.92, "Si": 0.0, "Hf": 0.02, "Ba": 0.06, "Ti": 0.0}, "lowest_empty_state_shares": {"O": 0.23, "Si": 0.0, "Hf": 0.04, "Ba": 0.02, "Ti": 0.71}, "threshold_shift_V": -0.808, "largest_force_left_eV_per_angstrom": 0.299, "dopants": {"Ba": {"effective_coordination_number": 5.06, "oxygen_bond_angstrom": 2.698, "share_of_its_oxygens_on_Si": 0.44, "share_of_its_oxygens_on_Hf": 0.56}, "Ti": {"effective_coordination_number": 5.04, "oxygen_bond_angstrom": 1.927, "share_of_its_oxygens_on_Si": 0.08, "share_of_its_oxygens_on_Hf": 0.92}}, "Si_O_Si_bridges": 45, "oxygens_on_one_Si": 6, "O_O_bonds": 0}, "structure_from_the_learned_potentials": {"cell_angstrom": [10.5, 10.5, 29.0], "elements": "O Si O Si O O O Si Si Si Si O O O O O O O Si O O O O O O O O Si Si O O O Si Si Si Si O O O O O Si O Si Si O O Si O O O Si Si Si O O Si O O O O O O O O O O Si Si O O Si O O O Hf Hf O O O O Hf Hf O O Hf O O O Hf Hf O Hf O O O O O O Hf Hf Hf O Hf Hf O O O O O O O O O Hf Hf Hf O O O O Hf Hf O O O Hf O O Hf O Hf Hf O Hf O O O O Hf O O O O O Ba O O Ti Ba O O Ba Ba Ba O O Ba O Ti O O", "tags": "000111001000100001110011001000101100001100001110000111111100111110111110122111221122221221111121112222111211111111122221222222111121212122122222111111111111111111", "positions_angstrom": [[5.39, 8.342, 5.635], [2.246, 3.444, 5.719], [2.34, 6.485, 7.703], [1.91, 8.808, 11.514], [9.125, 5.215, 10.535], [5.465, 9.785, 12.694], [1.194, 2.421, 5.001], [0.856, 8.887, 6.217], [7.78, 4.523, 9.88], [4.861, 2.137, 6.333], [2.404, 6.354, 6.074], [0.125, 1.775, 7.326], [9.84, 9.956, 10.033], [1.341, 10.381, 5.78], [5.27, 7.155, 7.951], [6.27, 3.005, 6.345], [5.158, 4.375, 8.194], [3.218, 3.511, 9.851], [0.37, 0.644, 10.558], [5.631, 7.155, 12.345], [3.773, 2.955, 5.426], [7.704, 4.504, 8.229], [8.982, 1.974, 14.021], [3.962, 5.396, 11.488], [3.962, 6.274, 5.705], [1.108, 8.76, 7.815], [2.135, 8.041, 10.103], [6.443, 4.4, 7.198], [5.823, 9.786, 6.249], [7.312, 9.922, 5.66], [7.312, 0.379, 9.898], [1.628, 7.661, 5.479], [5.513, 5.555, 12.02], [6.966, 1.762, 10.626], [0.986, 2.712, 8.306], [5.941, 8.342, 8.806], [6.418, 5.698, 6.206], [5.719, 9.681, 7.877], [1.647, 10.394, 11.281], [0.721, 8.359, 12.538], [4.353, 1.982, 7.885], [0.433, 1.247, 5.823], [5.031, 0.62, 5.775], [8.786, 10.09, 6.212], [9.831, 8.653, 13.496], [5.121, 8.536, 10.202], [3.312, 8.52, 12.261], [1.553, 7.498, 8.716], [9.752, 8.802, 5.95], [9.444, 0.815, 5.361], [1.853, 4.984, 5.384], [2.812, 4.24, 11.273], [0.14, 5.194, 9.913], [4.956, 8.556, 11.842], [9.996, 1.457, 11.65], [2.671, 3.394, 12.594], [8.818, 1.065, 12.749], [5.495, 2.351, 10.215], [0.121, 3.906, 8.954], [8.699, 10.322, 7.828], [7.562, 8.386, 9.199], [6.554, 5.181, 10.74], [5.89, 4.74, 13.337], [0.264, 6.604, 9.154], [1.152, 1.644, 9.55], [2.088, 3.343, 7.318], [1.35, 5.039, 11.008], [8.374, 9.828, 9.294], [4.565, 3.082, 9.056], [7.975, 2.959, 10.229], [7.304, 1.475, 12.184], [5.295, 6.881, 6.349], [9.089, 0.501, 20.105], [7.927, 0.463, 23.995], [7.599, 9.213, 22.181], [4.754, 5.705, 19.801], [7.705, 0.44, 18.667], [8.711, 5.987, 18.865], [10.368, 0.468, 23.944], [5.07, 9.22, 21.985], [4.908, 0.788, 15.786], [9.765, 5.762, 16.758], [1.236, 3.963, 22.47], [2.676, 3.962, 23.996], [5.117, 7.468, 23.943], [9.073, 5.713, 23.57], [6.198, 9.217, 18.22], [7.927, 3.963, 23.999], [2.35, 2.213, 22.182], [10.339, 2.156, 19.842], [7.315, 7.452, 18.508], [8.911, 2.172, 18.3], [7.704, 3.88, 18.683], [3.708, 3.872, 20.163], [2.677, 0.462, 23.996], [6.443, 2.188, 18.394], [3.333, 9.186, 17.299], [8.678, 8.786, 19.078], [7.599, 2.215, 22.183], [3.821, 5.713, 23.571], [3.822, 9.212, 23.57], [6.486, 3.965, 22.471], [3.38, 6.592, 15.839], [10.358, 5.561, 19.918], [10.451, 9.392, 19.867], [2.349, 9.213, 22.182], [1.147, 3.966, 20.377], [6.25, 7.424, 20.301], [8.44, 10.31, 16.817], [8.166, 4.442, 16.779], [0.657, 7.378, 16.848], [6.254, 4.024, 20.266], [6.271, 0.424, 20.319], [1.244, 2.374, 18.378], [4.942, 2.219, 19.761], [1.236, 0.463, 22.471], [9.073, 2.214, 23.572], [10.368, 3.969, 23.94], [10.322, 2.22, 21.986], [1.083, 0.493, 20.406], [7.928, 7.463, 23.996], [1.237, 7.464, 22.468], [9.072, 9.213, 23.571], [2.677, 7.462, 23.994], [10.321, 9.222, 21.984], [10.32, 5.722, 21.985], [4.858, 9.274, 19.746], [0.718, 7.455, 20.224], [9.118, 3.87, 20.132], [2.637, 7.351, 17.464], [2.349, 5.712, 22.182], [3.434, 0.719, 17.045], [6.486, 7.463, 22.47], [2.202, 1.173, 15.64], [6.486, 0.463, 22.47], [6.071, 5.712, 18.232], [7.599, 5.712, 22.184], [10.368, 7.468, 23.941], [3.783, 7.564, 19.455], [3.822, 2.212, 23.572], [5.072, 2.219, 21.988], [5.117, 3.967, 23.943], [5.118, 0.465, 23.942], [5.07, 5.722, 21.986], [3.913, 0.485, 19.294], [3.516, 1.111, 13.47], [3.267, 5.43, 18.258], [8.911, 9.919, 12.926], [9.793, 8.972, 16.727], [1.792, 6.133, 13.954], [9.137, 7.24, 13.59], [8.45, 7.495, 16.668], [6.522, 9.496, 15.09], [8.517, 4.659, 13.445], [10.366, 2.005, 16.101], [0.633, 5.014, 18.117], [10.462, 4.907, 15.167], [4.989, 4.516, 16.14], [0.4, 9.785, 17.918], [2.371, 3.801, 18.779], [3.781, 2.722, 17.938], [10.314, 9.236, 14.958]]}, "structure_after_r2SCAN": {"cell_angstrom": [10.5, 10.5, 29.0], "elements": "O Si O Si O O O Si Si Si Si O O O O O O O Si O O O O O O O O Si Si O O O Si Si Si Si O O O O O Si O Si Si O O Si O O O Si Si Si O O Si O O O O O O O O O O Si Si O O Si O O O Hf Hf O O O O Hf Hf O O Hf O O O Hf Hf O Hf O O O O O O Hf Hf Hf O Hf Hf O O O O O O O O O Hf Hf Hf O O O O Hf Hf O O O Hf O O Hf O Hf Hf O Hf O O O O Hf O O O O O Ba O O Ti Ba O O Ba Ba Ba O O Ba O Ti O O", "tags": "000111001000100001110011001000101100001100001110000111111100111110111110122111221122221221111121112222111211111111122221222222111121212122122222111111111111111111", "positions_angstrom": [[5.39, 8.342, 5.635], [2.246, 3.444, 5.719], [2.34, 6.485, 7.703], [1.985, 8.82, 11.388], [9.143, 5.212, 10.533], [5.739, 9.605, 12.644], [1.194, 2.421, 5.001], [0.856, 8.887, 6.217], [7.8, 4.521, 9.871], [4.861, 2.137, 6.333], [2.404, 6.354, 6.074], [0.125, 1.775, 7.326], [9.849, 9.962, 10.024], [1.341, 10.381, 5.78], [5.27, 7.155, 7.951], [6.27, 3.005, 6.345], [5.158, 4.375, 8.194], [3.228, 3.508, 9.818], [0.402, 0.652, 10.52], [5.53, 7.013, 12.365], [3.773, 2.955, 5.426], [7.704, 4.504, 8.229], [9.168, 2.169, 13.94], [3.978, 5.174, 11.656], [3.962, 6.274, 5.705], [1.108, 8.76, 7.815], [2.31, 8.063, 9.998], [6.443, 4.4, 7.198], [5.823, 9.786, 6.249], [7.312, 9.922, 5.66], [7.319, 0.383, 9.89], [1.628, 7.661, 5.479], [5.576, 5.417, 11.998], [7.015, 1.762, 10.64], [0.986, 2.712, 8.306], [5.941, 8.342, 8.806], [6.418, 5.698, 6.206], [5.719, 9.681, 7.877], [1.668, 10.388, 11.221], [0.724, 8.207, 12.194], [4.353, 1.982, 7.885], [0.433, 1.247, 5.823], [5.031, 0.62, 5.775], [8.786, 10.09, 6.212], [10.021, 8.629, 13.309], [5.146, 8.475, 10.2], [3.383, 8.62, 12.204], [1.553, 7.498, 8.716], [9.752, 8.802, 5.95], [9.444, 0.815, 5.361], [1.853, 4.984, 5.384], [2.8, 4.058, 11.321], [0.182, 5.16, 9.958], [5.035, 8.467, 11.825], [10.031, 1.542, 11.54], [2.684, 3.002, 12.47], [8.956, 1.178, 12.741], [5.528, 2.344, 10.228], [0.121, 3.906, 8.954], [8.699, 10.322, 7.828], [7.565, 8.388, 9.185], [6.53, 5.188, 10.642], [6.157, 4.595, 13.23], [0.319, 6.599, 9.248], [1.206, 1.628, 9.505], [2.088, 3.343, 7.318], [1.365, 4.92, 11.057], [8.382, 9.827, 9.296], [4.582, 3.074, 9.064], [8.002, 2.963, 10.22], [7.393, 1.454, 12.192], [5.295, 6.881, 6.349], [10.068, 0.156, 19.745], [8.977, 0.114, 23.591], [8.648, 8.864, 21.778], [5.792, 5.373, 19.478], [8.658, 0.134, 18.31], [9.708, 5.708, 18.559], [11.417, 0.119, 23.54], [6.12, 8.871, 21.581], [5.462, 0.424, 15.715], [10.715, 5.557, 16.451], [2.286, 3.614, 22.066], [3.726, 3.613, 23.593], [6.167, 7.119, 23.54], [10.122, 5.364, 23.166], [7.107, 8.846, 17.841], [8.976, 3.614, 23.595], [3.399, 1.864, 21.778], [11.354, 1.786, 19.434], [8.25, 7.112, 18.155], [9.912, 1.817, 17.923], [8.715, 3.547, 18.311], [4.726, 3.56, 19.818], [3.727, 0.113, 23.592], [7.444, 1.886, 18.008], [4.213, 8.971, 17.586], [9.688, 8.504, 18.544], [8.649, 1.866, 21.779], [4.871, 5.364, 23.167], [4.872, 8.863, 23.166], [7.536, 3.616, 22.068], [4.399, 6.688, 15.765], [11.369, 5.208, 19.527], [11.431, 9.068, 19.464], [3.399, 8.864, 21.778], [2.16, 3.602, 19.975], [7.298, 7.04, 19.934], [9.235, 10.035, 16.398], [9.231, 4.132, 16.443], [1.621, 7.151, 16.615], [7.295, 3.708, 19.889], [7.247, 0.077, 19.89], [2.297, 1.986, 17.972], [5.964, 1.925, 19.41], [2.285, 0.114, 22.067], [10.122, 1.865, 23.168], [11.417, 3.62, 23.537], [11.371, 1.871, 21.582], [2.085, 0.131, 19.99], [8.977, 7.114, 23.592], [2.286, 7.114, 22.064], [10.122, 8.864, 23.167], [3.726, 7.113, 23.59], [11.37, 8.874, 21.581], [11.37, 5.373, 21.581], [5.695, 9.016, 19.293], [1.767, 7.12, 19.732], [10.152, 3.519, 19.724], [3.532, 7.084, 17.445], [3.399, 5.363, 21.778], [3.978, 0.502, 16.957], [7.536, 7.114, 22.066], [2.82, 0.813, 15.424], [7.536, 0.114, 22.066], [7.062, 5.38, 17.844], [8.649, 5.364, 21.78], [11.418, 7.119, 23.537], [4.773, 7.167, 19.301], [4.872, 1.863, 23.168], [6.121, 1.87, 21.584], [6.166, 3.618, 23.539], [6.167, 0.116, 23.538], [6.12, 5.373, 21.583], [4.806, 0.321, 19.146], [4.221, 1.09, 13.407], [4.234, 5.126, 17.939], [9.241, 10.082, 13.04], [10.564, 8.752, 16.467], [2.562, 6.69, 13.992], [8.954, 7.484, 13.397], [9.346, 7.143, 16.323], [6.939, 9.004, 14.97], [9.012, 4.822, 13.368], [11.083, 1.887, 15.623], [1.635, 4.67, 17.708], [11.23, 5.087, 14.664], [5.776, 4.326, 15.846], [1.287, 9.622, 17.52], [3.38, 3.489, 18.436], [4.751, 2.454, 17.575], [10.983, 8.83, 14.629]]}, "run_times": ["melt and quench of 2 cells with the learned potential PET-MAD, 64 runs (162 atoms): 2,388 to 5,431 s each on 4 vCPUs (AMD EPYC, Intel Xeon).", "r²SCAN relaxation, 127 runs (162 atoms): 102 to 823 s each on 16 vCPUs (AMD EPYC, Intel Xeon).", "HSE06 single point, 4 runs (162 atoms): 502 to 1,070 s each on 16 vCPUs (AMD EPYC, Intel Xeon)."]}